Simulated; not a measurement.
{"property": "core-level binding energies and their shifts (XPS)", "surface": "bare zinc-blende ZnS(110)", "species": "O3 (ozone), after a reaction on the surface. It is split into 3 × O (bonded to the surface's S and Zn). Within the adsorbate 2 O–O bonds opened. Within the slab 1 S–Zn bond opened.", "structure_from": "r²SCAN+rVV10 in our DFT code relaxed it, after a search with a learned potential. That search was for the whole adsorbate and met this product on the way, so other products may lie lower, and the barrier to it wasn't calculated. In that functional it lies at -6.85 eV from the clean slab and the free adsorbate.", "series": ["Core levels of the products of the adsorption of oxidants on bare zinc-blende ZnS(110), changing the oxidant", "Core levels of the products of the adsorption of O3 on the bare (110) faces of zinc-blende semiconductors, changing the compound"], "slab": "The slab was cut from the bulk crystal, with 5 atomic layers and a bare, relaxed back. The lowest 2 are held. Here its cell has 30 Zn, 30 S and 3 O in all, on 1.22 nm², which makes 0.82 of the added species per nm².", "definition": "A binding energy is the energy that takes one electron out of that atom's core shell, with the other electrons relaxed and the nuclei held, as in the main line of an X-ray photoelectron spectrum (XPS). It counts from the clean face's vacuum level, with the substrate's own lines held where they are on the clean face, as spectra are aligned in practice. A measured spectrum counts from the sample's Fermi level, and so lies several eV lower, so it's the distances between the lines here, the substrate's included, that compare with one. A shift is this line less the other, so that a positive one is a higher binding energy. Its initial-state part is the change in the depth of the shell's Kohn–Sham level without a hole, and its final-state part is the rest, which is negative where the hole is better screened. Satellites, multiplets and vibrations are left out.", "method": "Plane-wave PAW DFT in VASP 6.6.1, in r²SCAN, HSE06 and PBEsol, all on that one structure, with a cutoff of 450 eV, real-space projectors, Gaussian smearing of 0.05 eV, a shifted 2×2 mesh, and the Coulomb kernel cut off across the vacuum. The PAW files are Zn, S_GW and O. Each energy is the difference of two self-consistent total energies, with and without the hole (ΔSCF). The hole is spherical and has no spin, and the rest of the core is frozen. The runs have no spin. The electron leaves the slab. Our own classical correction turns the thin slab, with a hole in every cell, into a thick solid with one hole. It treats the hole as a charge in a layered dielectric (after Komsa and Pasquarello, Phys. Rev. Lett. 110, 095505, 2013), whose permittivity is the slab's own answer to a field in r²SCAN. With a hole the bands' fillings are held, with few or no empty bands, so VASP's warnings of too few bands and of their order are expected. The energy is minimised until a step gains under 3 meV, or for at most 16 steps (twice, if those still gain over 30), in PBEsol from the ground state's orbitals, and then in each other functional from the last one's. That aims at the state which grows out of the ground state, though where the hole pulls an empty level down, electrons can drift into it. HSE06 took one point of that mesh, plus r²SCAN's change from there to the whole mesh. Charges are Bader's, from critic2, and count the hole's own. They're only a rough guide to a shift, since a hole makes its atom's basin swell, and the border between two atoms of one element moves easily. So a species' gain of Bader electrons overstates what the hole draws from the slab, most of all where its atom is bonded to the surface. A bond here is a distance within about 0.4 Å of the sum of two covalent radii.", "scale": "The calculation gives only differences, so each functional is made to match one measured line of each element, which no shift depends on: O 1s at 539.9 eV in H2O gas (as given by Ozaki et al., 2016); S 2p3/2 at 170.2 eV in H2S gas (as given by Jolly, 1980); Zn 2p3/2 at 1021.8 eV from the Fermi level in zinc (as given by the X-Ray Data Booklet), with HSE06 made to match r²SCAN on ZnMe2 gas instead. ", "known_errors": "Our lab check was on bare and ended faces of Si, Ge, diamond and SiC, small organic molecules on Si and Ge, and bare III–V faces. r²SCAN missed 31 measured shifts between two lines of one element in one sample by 0.12 eV on average, or 25% of their mean size (HSE06 by 0.12 eV and PBEsol by 0.14 eV), and by 0.6 at most, and had the right sign in 24 of the 25 of 0.2 eV or more. It missed 6 distances between lines of unlike elements by 0.17 eV on average, or 0.06% (HSE06 by 0.16 eV and PBEsol by 0.24 eV), and by 0.3 at most. In a change of those from one species or surface to another it missed by 0.23 eV, or 25% of the changes' mean size. That met our own marks. It had no case like this one, with such a species on this sort of substrate, so these values' errors may be larger. The scale of Zn is set in a metallic crystal, and carries over to other materials less well. On such scales r²SCAN's binding energies of gases were off from measurements by -0.1 to +0.1 eV for Sn, -1.2 to -0.3 eV for Ti, -1.1 to -0.3 eV for Cr, +0.3 to +0.4 eV for Fe and +0.2 to +0.9 eV for Co (at most 0.3%), and no other element was tested. A distance between such a line and another element's has that error too, and shifts between like compounds should be surer. On the molecules by which we chose the PAW files, r²SCAN's shifts differed on average from those of all-electron PySCF, whose whole core relaxes, by 0.03 eV for O (2%; 8 molecules; 0.05 eV in the final-state part alone), 0.29 eV for S (6%; 6 molecules; 0.05 eV in the final-state part alone) and 0.14 eV for Zn (6%; 3 molecules; 0.29 eV in the final-state part alone). In tests on a few insulators and semiconductors, a line moved by 0.03 eV on average and 0.16 at most with the holes twice as far apart, at the same coverage (21 holes, in PBEsol); by 0.03 eV on average and 0.10 at most with a thicker slab (9 holes, in PBEsol); by 0.01 eV on average and 0.08 at most with a finer k-mesh (15 holes, in PBEsol); by 0.03 eV on average and 0.13 at most with a cutoff of 600 eV and exact projectors (9 holes, in r²SCAN). Between our thin slabs of one compound, the distance of the substrate's own lines from each other varies by up to about 0.4 eV (0.7 in SrTiO₃). No shift of a surface species from a free molecule was checked against measurements, and such a one also has the error of the face's vacuum level. The lines are for this coverage, and include the field of the species in the other cells. In three PBEsol tests outside metals, a quarter of the coverage moved a line by 0.14 to 0.37 eV, or 14 to 27% of the species' change to the vacuum level. A line also depends on its structure: bonds 0.02 Å shorter moved one molecule's Hf 4f by 0.22 eV.", "substrate": {"about": "Its own lines are of a hole on one atom near the clean slab's middle, which is only 4 Å under its outermost atoms, moved by their initial-state shifts to the mean of that element's atoms there.", "binding_energy_eV": {"Zn 2p3/2": {"r²SCAN": 1027.33, "HSE06": 1027.37, "PBEsol": 1027.2}, "S 2p3/2": {"r²SCAN": 167.08, "HSE06": 167.06, "PBEsol": 167.17}}, "electronic_permittivity_in_the_slab's_middle_in_r²SCAN": 5.5, "change_of_the_vacuum_level_from_the_clean_face's_in_r²SCAN_eV": 0.38}, "lines": [{"line": "O 1s", "atom": "O1", "which_is": "O, bonded to S and Zn of the surface", "atoms_like_it_with_itself": 2, "bond_lengths_ang": {"surface S": [1.51], "surface Zn": [1.96]}, "height_over_the_clean_face's_outermost_heavy_atom_ang": 1.4, "binding_energy_eV": {"r²SCAN": 536.57, "HSE06": 536.51, "PBEsol": 536.63}, "shifts": [{"from": "free O3's O bonded to O", "eV": {"r²SCAN": -5.18, "HSE06": -5.24, "PBEsol": -5.14}, "initial-state_part_in_r²SCAN_eV": -2.86, "final-state_part_in_r²SCAN_eV": -2.32}], "in_r²SCAN": {"bader_charge_without_and_with_the_hole_e": [-1.3, -0.76], "species'_gain_of_bader_electrons_with_the_hole": 0.3, "range_of_the_like_atoms'_initial-state_shifts_from_this_one_eV": [0.0, 0.08], "correction_for_the_hole's_images_already_included_eV": 2.49}}, {"line": "O 1s", "atom": "O2", "which_is": "O, bonded to S and Zn of the surface", "atoms_like_it_with_itself": 1, "bond_lengths_ang": {"surface S": [1.65], "surface Zn": [1.99]}, "height_over_the_clean_face's_outermost_heavy_atom_ang": -0.5, "binding_energy_eV": {"r²SCAN": 536.55, "HSE06": 536.48, "PBEsol": 536.58}, "shifts": [{"from": "free O3's O bonded to O", "eV": {"r²SCAN": -5.2, "HSE06": -5.27, "PBEsol": -5.19}, "initial-state_part_in_r²SCAN_eV": -2.2, "final-state_part_in_r²SCAN_eV": -3.0}], "in_r²SCAN": {"bader_charge_without_and_with_the_hole_e": [-1.28, -0.78], "species'_gain_of_bader_electrons_with_the_hole": 0.35, "correction_for_the_hole's_images_already_included_eV": 2.36}}, {"line": "S 2p3/2", "atom": "S3", "which_is": "surface S bonded to 3 O of the species", "atoms_like_it_with_itself": 1, "bond_lengths_ang": {"species O": [1.51, 1.51, 1.65]}, "height_over_the_clean_face's_outermost_heavy_atom_ang": 1.1, "binding_energy_eV": {"r²SCAN": 172.11, "HSE06": 172.29, "PBEsol": 171.83}, "shifts": [{"from": "the substrate's own line", "eV": {"r²SCAN": 5.03, "HSE06": 5.24, "PBEsol": 4.66}, "initial-state_part_in_r²SCAN_eV": 3.6, "final-state_part_in_r²SCAN_eV": 1.43}], "in_r²SCAN": {"bader_charge_without_and_with_the_hole_e": [2.47, 1.97], "correction_for_the_hole's_images_already_included_eV": 2.47}}, {"line": "Zn 2p3/2", "atom": "Zn4", "which_is": "surface Zn bonded to 3 S, and to O of the species", "atoms_like_it_with_itself": 1, "bond_lengths_ang": {"S": [2.32, 2.32, 2.35], "species O": [1.99]}, "height_over_the_clean_face's_outermost_heavy_atom_ang": -2.0, "binding_energy_eV": {"r²SCAN": 1027.41, "HSE06": 1027.47, "PBEsol": 1027.28}, "shifts": [{"from": "the substrate's own line", "eV": {"r²SCAN": 0.08, "HSE06": 0.11, "PBEsol": 0.07}, "initial-state_part_in_r²SCAN_eV": -0.24, "final-state_part_in_r²SCAN_eV": 0.32}], "in_r²SCAN": {"bader_charge_without_and_with_the_hole_e": [1.06, 1.56], "correction_for_the_hole's_images_already_included_eV": 2.18}}, {"line": "Zn 2p3/2", "atom": "Zn5", "which_is": "surface Zn bonded to 2 S, and to O of the species", "atoms_like_it_with_itself": 2, "bond_lengths_ang": {"S": [2.24, 2.25], "species O": [1.96]}, "height_over_the_clean_face's_outermost_heavy_atom_ang": -0.4, "binding_energy_eV": {"r²SCAN": 1027.39, "HSE06": 1027.42, "PBEsol": 1027.26}, "shifts": [{"from": "the substrate's own line", "eV": {"r²SCAN": 0.05, "HSE06": 0.06, "PBEsol": 0.05}, "initial-state_part_in_r²SCAN_eV": -0.52, "final-state_part_in_r²SCAN_eV": 0.57}], "in_r²SCAN": {"bader_charge_without_and_with_the_hole_e": [1.08, 1.59], "range_of_the_like_atoms'_initial-state_shifts_from_this_one_eV": [0.0, 0.19], "correction_for_the_hole's_images_already_included_eV": 2.29}}], "agreement_of_the_functionals": {"shifts_whose_sign_they_agree_on": 3, "shifts_whose_sign_they_disagree_on": 0, "other_shifts_within_0.1_eV_of_zero_in_one_or_more": 2, "their_mean_span": "0.16 eV, or 5% of the shifts' mean size"}, "clean_face's_top_atoms'_binding_energies_in_r²SCAN_eV": ["S bonded to 3 Zn, 0.0 Å deep: 166.89", "Zn bonded to 3 S, 0.5 Å deep: 1027.67", "Zn bonded to 4 S, 2.0 Å deep: 1027.29"], "structure": {"about": "In Å, with z along the outward normal. The atoms with lines are numbered, and the rest of the species and the slab's nearest atoms follow.", "cell_ang": [[11.391, 0.0, 0.0], [0.0, 10.739, 0.0], [0.0, 0.0, 20.0]], "atoms": ["O1 0.00 0.00 0.00", "O2 -1.14 -0.98 -1.88", "S3 -1.22 -0.86 -0.24", "Zn4 -1.22 -2.35 -3.32", "Zn5 0.86 0.14 -1.75", "O -2.42 0.05 -0.08", "Zn -3.39 0.20 -1.74", "S 2.61 -1.22 -1.41", "S 0.68 1.66 -3.40", "S -3.10 -3.70 -3.37", "S 0.66 -3.71 -3.38", "S -1.22 -1.06 -5.28", "S -5.08 -1.21 -1.41", "Zn 2.59 -2.38 -3.37", "Zn 0.68 0.30 -5.29"]}, "run_times": ["the ground state of a slab in VASP, in PBEsol and then r²SCAN, with its answer to a field (63 atoms): 384 s on 16 vCPUs (AMD EPYC).", "the ground state of a slab in VASP, in PBEsol and then r²SCAN and then HSE06 (63 atoms): 1,359 s on 16 vCPUs (AMD EPYC).", "a core hole of a slab in VASP, in PBEsol and then r²SCAN, 5 runs (63 atoms): 264 to 342 s each on 16 vCPUs (AMD EPYC, Intel Xeon).", "a core hole of a slab in VASP, in PBEsol and then r²SCAN and then HSE06, 5 runs (63 atoms): 453 to 1,011 s each on 16 vCPUs (Intel Xeon)."]}